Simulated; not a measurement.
{"formula": "PtBiSb", "space_group": "P2_13", "property": "Mössbauer parameters", "of": {"nucleus": "121Sb"}, "method": {"name": "r²SCAN", "program": "dft", "known_error": "In our tests its isomer shifts missed 16 measured ones by 0.5 mm/s on average, and its quadrupole couplings missed 83 measured ones of various elements, three of them Sb's, by 10% in the median."}, "notes": ["The parameters are for atoms at rest. Velocities are for the γ ray of 37.13 keV. The coupling is eQVzz, for the ground level's tabulated quadrupole moment Q of −543 mb (Stone, IAEA, INDC(NDS)-0833, 2021).", "The isomer shift is against InSb, from the density at the nucleus by a straight line that is fitted to the measured shifts of 16 sites. In our tests that line put InSb itself at +0.47 mm/s, and not at zero. How well it ranks similar crystals hasn't been tested.", "Spin–orbit coupling is left out, which can move the gradients at and beside Pt, Bi and Sb. In our tests it moved some heavy elements' by next to nothing, and Bi's in Bi₂Se₃ by over half."], "structure": {"cell": {"a": 6.638}, "sites": [["Pt", "4a", 0.2597, 0.2597, 0.2597], ["Bi", "4a", 0.6224, 0.6224, 0.6224], ["Sb", "4a", 0.8759, 0.8759, 0.8759]], "relaxed_in": "r²SCAN", "starting_structure": "a calculated one from the Materials Project"}, "values": {"sites": {"Sb": {"isomer_shift_mm_per_s": -0.37, "quadrupole_coupling_mm_per_s": -1.38, "Vzz_1e21_V_per_m2": 3.15, "asymmetry": 0, "Vzz_axis": "along ⟨111⟩ (towards a neighbouring Bi)"}}}, "ground_state": {"method": "r²SCAN", "program": "dft", "energy_above_hull_meV_per_atom": 12, "magnetic_order": "none"}, "notes_on_the_results": {"notes": ["By Löwdin's projections, Sb's valence shell holds 1.72 s and 3.30 p electrons, of which the p orbital along the axis of Vzz holds 1.04 electrons, and the two across it 1.13 each on average. These counts move charge from anions to cations, so they compare only between sites with like neighbours, and to about 0.03 electron. In our tests an imbalance of under 0.2 electron followed the gradient poorly. In a few test crystals an s electron was worth about −19 mm/s of shift, and a p electron +1."]}, "run_times": {"this_property": ["r²SCAN single point with electric field gradients (12 atoms, 686 k-points): 14 s on 16 vCPUs (AMD EPYC).", "r²SCAN single point with electric field gradients (12 atoms, 432 k-points): 33 s on 4 vCPUs (AMD EPYC).", "r²SCAN single point (12 atoms, 432 k-points): 50 s on 4 vCPUs (AMD EPYC).", "Together these used 9.3 vCPU-minutes."]}}